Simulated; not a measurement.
{"formula": "La4Mg3Co", "space_group": "P4/mmm", "property": "relaxed structure and formation energy", "method": {"name": "r²SCAN", "program": "dft", "known_error": "On magnetic metals in our tests, it missed measured formation enthalpies by 0.08 eV per atom and volumes by 2% on average. Its competing phases and elements may have used any of our builds. Put on one zero, their energies agreed within 0.13 meV per atom in nine of ten, but about one magnetic run in fifty ended in another state."}, "notes": ["A learned potential took the relaxation's first steps, and DFT finished it. No distortion of lower symmetry was looked for, except any that an order of spins or orbitals brings, so the crystal may be unstable against one.", "The hull is built from a list of measured and predicted phases of these elements, in the same method. Most of those were relaxed by a learned potential and then loosely by DFT, which in a few left the potential's cell as it was.", "In our tests the cohesive energies of 22 transition metals missed by 0.4 eV per atom on average, and a compound carries its elements' errors in proportion.", "The states at the Fermi level are averaged over about 0.1 eV.", "A label such as La1 counts that element's sites, in the structure's order.", "The formation energy is relative to double hcp La, hcp Mg and ferromagnetic fcc Co (lower in r²SCAN than its usual form).", "Our list of phases has no other structure of this formula, so none was compared.", "r²SCAN puts the magnetic metals Cr, Fe and Co too low in energy beside many of their compounds, so one that has been made can seem unstable, most of all where that element is among its competing phases. In our tests, the formation energies of CoSb, Co₂P, Zr₂Co, HfCo₂, FeGe, FeSi and Cr₃Si lay about 0.1 to 0.2 eV per atom above measured ones, but those of Pt's alloys with Cr or Fe (CrPt₃, FePt, FePt₃ and Fe₃Pt) lay about as far below.", "r²SCAN can give a metal moments that are too large, or that the real one lacks, and can choose the wrong order."], "caution": "Some of these results are doubtful; see the notes after them.", "values": {"formation_energy_eV_per_atom": -0.07, "energy_above_hull_meV_per_atom": 41, "cohesive_energy_eV_per_atom": 3.27, "band_gap_eV": 0.0, "states_at_fermi_level_per_eV_per_atom": 0.76, "unenhanced_sommerfeld_coefficient_mJ_per_K2_per_mol_of_atoms": 1.78, "density_g_per_cm3": 4.85, "volume_Å3_per_atom": 29.41, "magnetic_order": "ferromagnetic", "kind_of_order_is_decided_in_this_method": false, "net_moment_μB_per_formula_unit": 1.26, "dimensions_of_bonding": 3, "is_polar": false, "nearest_neighbours_Å": {"La–Co": 3.14, "La–Mg": 3.44}, "neighbours": {"La1": "8 Mg at 3.44 Å and 4 La at 3.75 Å [cuboctahedron]", "La2": "4 Co at 3.14 Å, 5 La (1 at 3.34 and 4 at 3.75 Å) and 4 Mg at 3.51 Å", "Mg1": "8 La at 3.44 Å", "Mg2": "8 La (4 at 3.44 and 4 at 3.51 Å)", "Co": "8 La at 3.14 Å [cube]"}, "shortest_distances_of_other_pairs_Å": {"Mg–Mg": 3.75, "Co–Co": 3.75, "Mg–Co": 3.97}, "lowest_mixture_of_other_formulas": [{"formula": "LaMg", "space_group": "Pm-3m", "share_of_atoms": 0.75, "formation_energy_eV_per_atom": -0.125, "structure_is_from": "the Materials Project"}, {"formula": "LaCo", "space_group": "P6_3/mmc", "share_of_atoms": 0.25, "formation_energy_eV_per_atom": -0.07, "structure_is_from": "our own calculations"}], "energy_above_that_mixture_meV_per_atom": 41}, "structure": {"cell": {"a": 3.754, "c": 16.697}, "sites": [["La", "2g", 0, 0, 0.1314], ["La", "2g", 0, 0, 0.4001], ["Mg", "1c", 0.5, 0.5, 0], ["Mg", "2h", 0.5, 0.5, 0.2621], ["Co", "1d", 0.5, 0.5, 0.5]], "relaxed_in": "r²SCAN", "before_relaxation": {"source": "a guess, made by putting other elements into a known structure and scaling its cell", "space_group": "P4/mmm", "cell": {"a": 3.538, "c": 18.244}, "sites": [["La", "2g", 0, 0, 0.1358], ["La", "2g", 0, 0, 0.4094], ["Mg", "1c", 0.5, 0.5, 0], ["Mg", "2h", 0.5, 0.5, 0.2688], ["Co", "1d", 0.5, 0.5, 0.5]]}}, "notes_on_the_results": {"notes": ["The magnetic order is undecided, since the lowest states are too close to rank with confidence."]}, "run_times": {"relaxation_and_ground_state": ["The learned potential PET-OMat, first guess at the structure, which DFT may not use (8 atoms): 10 s on 4 vCPUs (AMD EPYC).", "r²SCAN single point, 5 runs (8 atoms): from 13 s (256 k-points, light settings) to 72 s (392 k-points, spin-polarised) on 4 vCPUs (AMD EPYC), summing to 2.7 min.", "r²SCAN single point, 12 runs (spin-polarised): from 8 s (16 atoms, 128 k-points, light settings) to 43 s (32 atoms, 64 k-points, light settings) on 16 vCPUs, summing to 4.1 min.", "r²SCAN relaxation, 3 runs (spin-polarised): from 15 s (8 atoms, 196 k-points, 3 steps) to 57 s (8 atoms, 256 k-points, 9 steps) on 16 vCPUs (AMD EPYC), summing to 1.7 min.", "r²SCAN single point with band energies (8 atoms, 392 k-points, bands at 124 k-points, spin-polarised): 28 s on 16 vCPUs (AMD EPYC).", "Together these used 1.8 vCPU-hours."]}}